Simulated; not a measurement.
{"formula": "KP2TeO8", "space_group": "P-3", "property": "orbital make-up of the electronic states", "method": {"name": "r²SCAN, with Löwdin's projections of the states", "program": "our DFT code", "known_error": "In our tests on 61 crystals, our DFT code and VASP agreed within 0.05 eV on a centre and 1 point on a share nine times in ten, but another choice of orbitals often changes a share by 10 to 60% of itself, and typically moves a centre by 0.1 eV, or by 0.3 for an early metal's d and 0.7 for a metal's p."}, "notes": ["Our DFT code projects the states on free atoms' orbitals, made orthogonal by Löwdin's method, and our own script averages over energy, so counts and shares are approximate.", "A shell's centre is the mean energy of the middle 80% of its filled states, over all its element's atoms, and its marks are the means around their 10% and 90% points. Its count includes its share of the bonds, so a formally empty shell has one too.", "Energies are from the valence-band top, and states are counted down to −12 eV, or −17 for K 3p and Te 5s. A shell may have gaps between its marks, so its centre is a mean and needn't be a level. Weight in a distant band can pull a mark far out, and the centre too.", "The shares of the highest filled and the lowest empty state are means over any states that are degenerate with them. Those within 0.3 eV can differ, since a flatter band nearby can outweigh that state.", "The rest of the states lies in shells that aren't named, such as most elements' outer s, or in no orbital, as between the atoms. Most metals' empty p shells aren't projected on, so their neighbours' counts and shares take in part of that weight.", "These states are calculated without spin–orbit coupling, which would split Te 5p.", "The remaining notes are on the crystal's structure and ground state.", "r²SCAN can choose the wrong magnetic order, or give one to a crystal that really has none."], "caution": "Some of these results are doubtful; see the notes after them.", "values": {"filled_shells": {"K 3p": {"electrons_per_atom": 6.0, "centre_eV": -11.99, "lower_mark_eV": -12.1, "upper_mark_eV": -11.9}, "P 3p": {"electrons_per_atom": 1.1, "centre_eV": -6.18, "lower_mark_eV": -8.9, "upper_mark_eV": -2.9}, "Te 5s": {"electrons_per_atom": 1.4, "centre_eV": -9.7, "lower_mark_eV": -13.6, "upper_mark_eV": -0.1}, "Te 5p": {"electrons_per_atom": 1.5, "centre_eV": -8.23, "lower_mark_eV": -10.2, "upper_mark_eV": -4.1}, "O 2p": {"electrons_per_atom": 4.9, "centre_eV": -4.08, "lower_mark_eV": -8.2, "upper_mark_eV": -1.8}}, "shares_within_0.3_eV_of_the_valence_band_top_percent": {"O 2p": 63, "Te 5s": 28, "P 3p": 1, "the rest": 7}, "shares_within_0.3_eV_of_the_conduction_band_bottom_percent": {"O 2p": 61, "Te 5s": 29, "P 3p": 2, "the rest": 8}, "shares_of_the_highest_filled_state_percent": {"O 2p": 65, "Te 5s": 28, "P 3p": 1, "the rest": 6}, "shares_of_the_lowest_empty_state_percent": {"O 2p": 56, "Te 5s": 28, "the rest": 16}, "other_spins_edge_below_the_valence_band_top_eV": 1.43, "other_spins_edge_above_the_conduction_band_bottom_eV": 4.08, "top_and_bottom_have_opposite_spins": true}, "structure": {"cell": {"a": 4.841, "c": 8.593}, "sites": [["K", "1a", 0, 0, 0], ["P", "2d", "1/3", "2/3", 0.2871], ["Te", "1b", 0, 0, 0.5], ["O", "2d", "1/3", "2/3", 0.1148], ["O", "6g", 0.0442, 0.3552, 0.3545]], "relaxed_in": "r²SCAN", "starting_structure": "a calculated one from the Alexandria database"}, "ground_state": {"method": "r²SCAN", "program": "our DFT code", "energy_above_hull_meV_per_atom": 59, "magnetic_order": "ferromagnetic", "kind_of_order_is_decided_in_this_method": false}, "notes_on_the_results": {"notes": ["What a shell has below the lowest energy that is counted, as in the 2s bands of N, O and F, is left out, so its count can be short. That limit may run through a band here, so the marks and centres of Te 5p may depend on it.", "The highest energy at which K 3p holds most of the states is −11.93 eV, and the next band begins 1.25 eV above that.", "The remaining notes are on the crystal's structure and ground state.", "The magnetic order is undecided, since a rougher run with opposed spins, which are slight within the atomic spheres, ended near or below parallel spins and wasn't followed up.", "In r²SCAN, a gap as narrow as this crystal's is often half the real one, or less.", "By the formula's charges, its Te has a partly filled s shell, so in the real crystal those ions may split into two valences, and have no moments. In our tests the lowest forms of BaBiO₃, SrBiO₃ and BiO₂ had two Bi sites and no moments."]}, "run_times": {"this_property": ["Our DFT code, r²SCAN single point with density of states (12 atoms, 196 k-points, 1,183-point k-mesh for the density of states, spin-polarised): 43 s on 16 vCPUs (Intel Xeon)."]}}